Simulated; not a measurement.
{"formula": "Li2O", "space_group": "Fm-3m", "property": "the cohesive energy, and the share of it that comes from correlation", "method": {"name": "AFQMC on cohesion, starting from the crystal as relaxed in r²SCAN", "program": "Our DFT code; VASP 6.6.1", "as_run": ["Our DFT code calculated the energy by auxiliary-field quantum Monte Carlo (AFQMC) for the structure that r²SCAN relaxed, in a supercell of 12 atoms at one k-point, with a basis made from PBEsol's orbitals. VASP carried it to the infinite crystal by the random-phase approximation (RPA) on Hartree–Fock orbitals."], "by_quantity": ["cohesive energy: AFQMC"], "in_general": "Auxiliary-field quantum Monte Carlo (AFQMC), without a constraint, in a supercell of up to 168 electrons, carried to the infinite crystal by Hartree–Fock and the random-phase approximation (RPA). It leaves out vibrations and spin–orbit coupling. Our DFT code does the random walk, with harder atomic datasets than a ground state's, at their own cutoff. VASP gives Hartree–Fock and the RPA. Our own scripts choose the supercells, extrapolate in the basis and the k-mesh, and add the parts.", "caveats": ["The error is judged from tests against measurements, the walk's noise and the supercell's shape."]}, "notes": ["Our DFT code calculated the energy by auxiliary-field quantum Monte Carlo (AFQMC) for the structure that r²SCAN relaxed, in a supercell of 12 atoms at one k-point, with a basis made from PBEsol's orbitals. VASP carried it to the infinite crystal by the random-phase approximation (RPA) on Hartree–Fock orbitals.", "The error is judged from tests against measurements, the walk's noise and the supercell's shape. Much of it cancels between two forms of one formula, whose corrections have differed by about 0.02 eV per atom in our runs. The walk had 104 orbitals, and was carried to a complete basis by walking with more for each electron in a cell of 3 atoms."], "caution": "Some of these results are doubtful; see the notes after them.", "structure": {"cell": {"a": 4.573}, "sites": [["Li", "8c", 0.25, 0.25, 0.25], ["O", "4a", 0, 0, 0]], "relaxed_in": "r²SCAN", "starting_structure": "a measured one from the Crystallography Open Database"}, "values": {"cohesive_energy_by_AFQMC_in_eV_per_atom": 4.02, "correction_by_AFQMC_to_the_cohesive_energy_in_eV_per_atom": 0.04, "share_of_the_cohesive_energy_that_comes_from_correlation_in_%": 34}, "notes_on_the_results": {"notes": ["Cohesive energy by AFQMC: 4.02 ± 0.06 eV per atom, from free atoms that are calculated in the same way, without zero-point motion.", "r²SCAN itself gives 3.98 eV per atom, so the correction by AFQMC is 0.04 ± 0.06.", "That correction is no more than its error, so it doesn't settle whether the two methods disagree.", "On the same structure, Hartree–Fock gives 2.66 eV per atom, and with the RPA's correlation on its orbitals it gives 3.74. The walk adds 0.28 to that, since the RPA overstates the free atoms' correlation more than the crystal's. So correlation gives 34 ± 1% of the cohesive energy."], "on_the_method": {"uncertainty_of_the_calculation": {"cohesive energy": "0.06 eV per atom"}}}, "run_times": {"this_calculation": ["Our DFT code, PBEsol ground state (3 atoms, 150 k-points): 2 s on 4 vCPUs (Intel Xeon).", "Our DFT code, free-projection AFQMC energy with its PBEsol orbitals, 4 runs (1 k-point): from 9 s (3 atoms, 8 correlated electrons, 48 orbitals, statistical error of 0.8 meV per atom) to 5.2 min (12 atoms, 32 correlated electrons, 104 orbitals, statistical error of 0.5 meV per atom) on 16 vCPUs (Intel Xeon), summing to 6.1 min."]}}